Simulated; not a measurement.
{"film": "amorphous In–Ga–Zn oxide (In:Ga:Zn = 3:2:1)", "defect": "one added H", "method": "Plane-wave PAW DFT in VASP 6.6.1, with the potentials In_d, Ga_d_GW, Zn, O and H, at 450 eV, in a periodic amorphous cell of about 72 metal atoms, made self-consistent at the one k-point (¼, ¼, ¼). Each run begins with a rough one in PBEsol, which in a charged cell gives a BRMIX warning, as it starts from neutral atoms. Every run is a single point at a structure that r²SCAN relaxed in our DFT code, in a cell that a learned potential had quenched. A defect's structure is a minimum from a search about one site. It needn't be the lowest there, nor its charge the stable one. The cell has one defect for about 100 O, and a uniform background cancels any charge. Its O are matched to the perfect film's by the least movement, which also names any vacant site, and a distance from the defect is from the nearest of that site and its H. r²SCAN and LAK are meta-GGAs, and HSE06 is a screened hybrid. A shift is a core electron's binding energy, as XPS sees it, less its element's mean in the perfect cell. An initial-state shift has no hole, and is that of the depth of r²SCAN's 1s level, for the metals too. A shift with the hole comes from the cost in total energy of taking an electron from one atom's O 1s, In 3d, Ga 2p or Zn 2p shell and out of the cell, while the valence electrons relax, without spin, and the atoms and the other core electrons are held. That cost less the 1s level's depth is set against its mean over eight O, or two atoms of that metal, drawn at random from the perfect cell, and the difference is added to the initial-state shift. A defect's cell is aligned with the perfect one on the levels of the half of the atoms that lie furthest from the defect. The atoms described are any hydroxyl's O, the nearest metal to any H on metal and, where electrons are trapped, the nearby metal or pair of metals whose spheres gain most s electrons in r²SCAN. Beside an H, those must also match the metals that hold the electrons in our DFT code. If that leaves no O or no metal, the most changed one is added, which is that within 4 Å whose 1s level the defect moves most, up or down. In, Ga and Zn count as bonded to O within 2.65, 2.35 and 2.5 Å, and to H within 2.45, 2.2 and 2.25, and H to O within 1.3.", "film's_making": "The film is modelled by 8 cubic, periodic and stoichiometric cells of 174 atoms, with no surface and no hydrogen of their own. A learned potential cooled each from a melt, at 10 K/ps from 1,900 to 700 K, at no pressure. r²SCAN relaxed the cells to zero pressure, though a cube keeps a shear stress of about 1 GPa, and aged them: it put a vacancy (neutral, and +2) or a proton at each O, or a hydride beside each metal atom, relaxed, undid that and relaxed again, and kept any form that was over 0.04 eV lower with no O–O or metal–metal bond. A wider search can still find lower ones. A sputtered or ALD film isn't made so, and its structure may differ.", "known_errors": "An initial-state shift can have the wrong sign beside a defect: in our first 450 or so defects, r²SCAN's hole added 0.4 to 1.0 eV at a hydroxyl, and took 0.3 to 1.0 eV from a metal with trapped electrons, 0.2 ± 0.1 from a hydride's metal and 0.1 ± 0.2 from an O beside a vacancy. Beside a charged defect that was alone, with no free carriers, the shifts would be roughly 0.2 eV higher for each positive charge and lower for each negative one, which can be 100% of them, and that isn't added. The few drawn atoms leave the zero of the shifts with a hole unsure by about 0.04 eV, or 8% of a shift of 0.5 eV. In five defects' cells, a cutoff of 600 eV or four k-points moved r²SCAN's shifts by at most 0.01 eV, or 2% of their mean size. Between gases, such shifts were within about 5% of those of PySCF with all electrons, though each metal had only two or three gases. No larger cell was tried, and no second code has repeated a film.", "lab_check": "Against hydroxyls' measured O 1s shifts in eight crystalline hydroxides and oxyhydroxides, r²SCAN's were 14% (0.16 eV) off on average, mostly too small, which passes our bar of 25%. LAK's and HSE06's were 12% off. In amorphous InGaZnO₄, ZnGa₂O₄ and ZnAl₂O₄, seven separations of O 1s from a metal's line, less the same in that metal's own oxide, were 92% (0.23 eV) off in r²SCAN, which misses that bar, though the sources themselves scatter by 0.1 to 0.3 eV. The shifts of metal–metal bonds in GaSe and InSe had the right sign and were 33% too small, but are too few for a test. No shift at a vacancy or a hydride was checked.", "series": "XPS shifts: added H atoms in amorphous In–Ga–Zn oxide (In:Ga:Zn = 3:2:1)", "cell": {"name": "cell 5, site 109", "atoms_with_no_defect": "In36 Ga24 Zn12 O102", "side_Å": 12.98, "film's_density_g/cm³": 6.15}, "charge": "−1", "hydrogen_is": "a hydroxyl", "atoms_within_4_Å_of_the_defect_or_described_below,_by_their_numbers_in_this_cell,_xyz_in_Å": "H 174: 0.00 0.00 0.00; O 124: 0.57 -0.43 0.73; O 98: -0.67 0.77 -1.23; Ga 39: 2.15 0.83 0.36; Ga 46: -1.99 1.51 -0.26; O 166: 2.29 -0.11 -1.21; In 26: 0.58 -2.58 0.05; O 99: -1.57 1.43 1.59; O 106: 1.13 2.45 0.39; In 6: 0.30 2.47 -1.82; In 7: 1.26 -1.00 2.82; Ga 48: -1.74 0.00 2.81; O 159: 0.14 -2.84 -2.00; O 109: 2.87 0.23 2.05; In 15: 0.18 2.58 2.42; O 141: -0.79 -1.51 3.22; O 94: 0.56 0.85 3.59; O 163: -3.66 1.03 -0.82; O 72: -1.88 3.40 -0.51; In 17: 2.10 0.08 -3.33; O 133: 0.07 -0.45 -3.91; O 74: 2.69 -2.85 -0.57; In 13: -0.43 -3.61 2.59", "about_this_form": ["A wider search in r²SCAN has since found a lower form at this site and charge.", "Its H is bonded as at charge +1, and metals nearby trap the two further electrons. Except in Ga-rich films with no In, such forms nearly always lie over their site's form at +1 in HSE06, even with the Fermi level at the conduction edge.", "The film doesn't go back once this defect is undone, so its changes include a lasting rearrangement."], "atoms": [{"line": "O 1s of atom 124", "is": "a hydroxyl's O", "neighbours_(and_how_many_O_each_metal_has)": "Ga at 2.05 Å (5 O), In at 2.25 Å (3 O), In at 2.28 Å (6 O); H at 1.021 Å", "from_the_defect_Å": 1.02, "in_the_perfect_film": "In at 2.05 Å (4 O), In at 2.11 Å (6 O), In at 2.28 Å (6 O)", "moved_from_there_Å": 1.56, "initial-state_shift_in_r²SCAN_eV": 0.25, "of_which_the_change_from_the_perfect_film_eV": 0.2, "shift_with_the_hole_eV": {"r²SCAN": 0.55, "LAK": 0.62, "HSE06": 0.53}}, {"line": "In 3d of atom 26", "is": "a metal with a share of the trapped electrons", "neighbours": "O at 2.11, 2.22 and 2.25 Å; nearest metal In at 2.92 Å", "from_the_defect_Å": 2.64, "in_the_perfect_film": "O at 2.04, 2.05, 2.13 and 2.13 Å; nearest metal Ga at 3.27 Å", "moved_from_there_Å": 1.56, "s_electrons_gained_in_r²SCAN": 0.21, "initial-state_shift_in_r²SCAN_eV": 0.35, "of_which_the_change_from_the_perfect_film_eV": -0.08, "shift_with_the_hole_eV": {"r²SCAN": -0.24, "LAK": -0.24, "HSE06": -0.27}}, {"line": "In 3d of atom 13", "is": "a metal with a share of the trapped electrons", "neighbours": "O at 2.16, 2.17, 2.21, 2.22 and 2.28 Å; nearest metal In at 2.92 Å", "from_the_defect_Å": 4.47, "in_the_perfect_film": "O at 2.11, 2.16, 2.20, 2.26, 2.27 and 2.28 Å; nearest metal In at 3.00 Å", "moved_from_there_Å": 0.11, "s_electrons_gained_in_r²SCAN": 0.06, "initial-state_shift_in_r²SCAN_eV": 0.04, "of_which_the_change_from_the_perfect_film_eV": -0.08, "shift_with_the_hole_eV": {"r²SCAN": -0.35, "LAK": -0.4, "HSE06": -0.4}}], "other_atoms_within_4_Å": {"columns": "the atom (and its neighbours), its distance from the defect in Å, its initial-state shift in r²SCAN, and the change in that from the perfect film, in eV", "rows": ["O 98 (InGa, was In2Ga) 1.60 -0.38 -0.65", "Ga 39 (5 O, was 4 O) 2.33 -0.31 -0.47", "Ga 46 (4 O) 2.51 0.00 -0.21", "O 166 (InGa2, was In2Ga2) 2.59 -0.86 -1.39", "O 99 (InGa2) 2.65 0.45 0.07", "O 106 (In3Ga) 2.72 -0.03 -0.24", "In 6 (5 O, was 6 O) 3.09 0.08 -0.14", "In 7 (6 O) 3.25 0.08 -0.02", "Ga 48 (4 O, was 5 O) 3.30 0.17 -0.02", "O 159 (In3) 3.47 -0.27 -0.32", "O 109 (InGa2Zn) 3.54 -0.04 -0.36", "In 15 (6 O) 3.54 0.13 -0.05", "O 141 (In2Ga, was In2GaZn) 3.64 -0.17 0.03", "O 94 (In2Ga, was In2Ga2) 3.73 -0.36 -0.16", "O 163 (In2GaZn) 3.89 0.17 -0.06", "O 72 (In2GaZn, was In3GaZn) 3.92 0.45 -0.04", "In 17 (6 O) 3.94 -0.37 -0.38", "O 133 (In2Ga) 3.94 -0.04 0.01", "O 74 (In3Ga, was In2Ga) 3.96 -0.11 0.53"]}, "initial-state_shifts_in_r²SCAN_of_the_cell's_101_O_other_than_a_hydroxyl's": {"mean_change_from_the_perfect_film_of_the_12_within_4_Å_eV": -0.22, "greatest_eV": {"here": 0.59, "at_the_same_sites_in_the_perfect_film": 0.63}, "number_over_+0.8_eV": {"here": 0, "at_the_same_sites_in_the_perfect_film": 0}}, "rough_addition_to_the_shifts_beside_the_defect_if_it_were_alone,_with_no_background_or_free_carriers,_as_a_point_charge_in_the_film's_calculated_static_permittivity_eV": -0.19, "mean_seconds_for_one_hole_on_16_vCPUs,_with_the_last_two_starting_from_r²SCAN's_orbitals": {"the start in PBEsol": 284, "r²SCAN": 500, "LAK": 579, "HSE06": 3056}, "run_times": ["r²SCAN ground state, with core levels and field gradients, in VASP, 2 runs (174 to 175 atoms): 596 to 678 s each on 16 vCPUs (Intel Xeon).", "single points with a core hole in r²SCAN, then LAK, then HSE06, in VASP, 3 runs (175 atoms): 4,041 to 5,025 s each on 16 vCPUs (AMD EPYC).", "LAK ground state, with core levels and field gradients, in VASP (175 atoms): 991 s on 16 vCPUs (AMD EPYC).", "HSE06 ground state, with core levels and field gradients, in VASP (175 atoms): 3,010 s on 16 vCPUs (Intel Xeon)."]}